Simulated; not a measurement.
{"formula": "LiNi2P3O10", "space_group": "P2_1/m", "property": "Bader charges", "method": {"name": "r²SCAN+U (U = 2.4 eV on Ni), with Bader's analysis of the density", "program": "our DFT code", "known_error": "In our tests on over 100 crystals, our DFT code's and VASP's mean charges of an element differed by 0.01 e in the median, and by about 0.3 e at most, in perchlorates, where our DFT code's match a calculation with all the electrons."}, "notes": ["Sites are numbered by element in the order of the structure's list, and are given only where an element's atoms differ by 0.05 e or more.", "A Bader charge is not an oxidation state: in a salt it's usually smaller, and in an alloy it also counts how the atoms share the space.", "Our own script averages the atoms' charges, and gives any maximum of the density on a bond between two like atoms of a non-metal or metalloid to those atoms.", "The remaining notes are on the crystal's structure and ground state.", "In our tests on oxides of divalent Mn or Ni, the gap in r²SCAN with a U was mostly too narrow, by up to 1.8 eV.", "r²SCAN+U can choose the wrong magnetic order, or give one to a crystal that really has none."], "values": {"mean_charges_e": {"Li": 0.92, "Ni": 1.45, "P": 3.88, "O": -1.55}, "charges_of_unlike_sites_e": {"O1": -1.52, "O2": -1.61, "O3": -1.62, "O4": -1.52, "O5": -1.55, "O6": -1.51, "O7": -1.55}, "mean_basin_volumes_Å3": {"Li": 3.5, "Ni": 9.0, "P": 2.8, "O": 14.0}}, "structure": {"cell": {"a": 4.588, "b": 8.366, "c": 8.923, "beta": 98.01}, "sites": [["Li", "2a", 0, 0, 0], ["Ni", "4f", 0.0357, 0.0694, 0.3366], ["P", "2e", 0.3322, 0.25, 0.8214], ["P", "2e", 0.4632, 0.25, 0.146], ["P", "2e", 0.6016, 0.25, 0.5347], ["O", "2e", 0.2931, 0.25, 0.4458], ["O", "2e", 0.5538, 0.25, 0.9758], ["O", "2e", 0.5681, 0.25, 0.7104], ["O", "2e", 0.7677, 0.25, 0.2398], ["O", "4f", 0.1593, 0.0977, 0.8123], ["O", "4f", 0.2292, 0.5969, 0.4869], ["O", "4f", 0.2886, 0.0982, 0.1602]], "relaxed_in": "r²SCAN+U (U = 2.4 eV on Ni)", "starting_structure": "a measured one from the Crystallography Open Database"}, "ground_state": {"method": "r²SCAN+U", "program": "our DFT code", "energy_above_hull_meV_per_atom": 0, "magnetic_order": "antiferromagnetic"}, "run_times": {"this_property": ["Our DFT code, r²SCAN+U single point with Bader charges (32 atoms, 126 k-points, spin-polarised): 1.7 min on 16 vCPUs (AMD EPYC)."]}}